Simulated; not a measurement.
{"formula": "Pd2GeO6", "space_group": "C2/m", "property": "dielectric response", "method": {"name": "r²SCAN perturbation theory for the field, and r²SCAN+rVV10 finite displacements for the vibrations, at 0 K", "program": "dft", "known_error": "In our tests against measurements, in r²SCAN, electronic permittivities over 5, in transition metals' compounds, were typically 16% too high (12 crystals), and static ones under 20 in those compounds were 13% off (10, mostly measured at room temperature)."}, "notes": ["The indices and the reflectance, at normal incidence, hold well below the gap and above the vibrations, and the polarisability is by Clausius and Mossotti's relation. A single permittivity is a mean over directions, and the single index and the reflectance follow from the mean electronic permittivity. The principal indices are listed lowest first, and the birefringence is their spread.", "Tensors have x along a and y in the plane of a and b, and a Born tensor is that of the atom at its site's listed position, with a row for each direction of the field. An element's sites are numbered in the structure's order.", "The listed frequencies are harmonic, at Γ and transverse, with each degenerate set given once. Stability away from Γ wasn't calculated.", "The remaining notes are on the crystal's structure and ground state.", "In our tests on compounds of Rh, Ir, Pd, Pt or Au with oxygen or a halogen, the gap in r²SCAN+rVV10 was typically 30 to 50% narrower than HSE06's, which may itself be too wide."], "structure": {"cell": {"a": 12.231, "b": 2.971, "c": 5.565, "beta": 96.67}, "sites": [["Pd", "4i", 0.3362, 0, 0.6696], ["Ge", "2a", 0, 0, 0], ["O", "4i", 0.1545, 0, 0.0885], ["O", "4i", 0.1725, 0, 0.5713], ["O", "4i", 0.4984, 0, 0.7743]], "relaxed_in": "r²SCAN+rVV10", "starting_structure": "a calculated one from the Alexandria database"}, "values": {"static_permittivity": 11.2, "electronic_permittivity": 6.88, "ionic_permittivity": 4.35, "refractive_index": 2.62, "principal_refractive_indices": [1.871, 2.902, 2.954], "birefringence": 1.083, "reflectance_below_the_gap": 0.201, "electronic_polarisability_Å3_per_formula_unit": 15.9, "static_permittivity_tensor": [[9.38, 0, 5.86], [0, 14.2, 0], [5.86, 0, 10.1]], "electronic_permittivity_tensor": [[5.98, 0, 2.46], [0, 8.73, 0], [2.46, 0, 5.94]], "born_charges_e": [{"site": "Pd", "mean": 3.06, "tensor": [[2.31, 0, 1.46], [0, 4.52, 0], [1.41, 0, 2.36]]}, {"site": "Ge", "mean": 4.24, "tensor": [[3.59, 0, 2.77], [0, 4.34, 0], [2.22, 0, 4.78]]}, {"site": "O1", "mean": -1.79, "tensor": [[-0.9, 0, -0.91], [0, -2.77, 0], [-0.53, 0, -1.71]]}, {"site": "O2", "mean": -1.51, "tensor": [[-1.16, 0, -0.73], [0, -2.24, 0], [-0.83, 0, -1.14]]}, {"site": "O3", "mean": -1.88, "tensor": [[-2.05, 0, -1.2], [0, -1.69, 0], [-1.15, 0, -1.9]]}], "infrared_active_frequencies_cm-1": [134, 188, 313, 434, 436, 496, 527, 549, 564, 593, 601, 625], "permittivity_that_each_adds": [0.02, 0.33, 0.31, 0.82, 0.48, 0.95, 0.25, 0.25, 0.76, 0.11, 0.0, 0.05], "other_optical_frequencies_cm-1": [132, 187, 289, 409, 512, 525, 533, 539, 558, 558, 598, 620], "highest_polar_longitudinal_frequency_cm-1": 664}, "ground_state": {"method": "r²SCAN+rVV10", "program": "dft", "energy_above_hull_meV_per_atom": 76, "magnetic_order": "none"}, "notes_on_the_results": {"notes": ["Light that passes straight through the layers has indices of 2.902 and 2.954, which differ by 0.052.", "For a field straight across the layers the static permittivity is 3.88. Of the 4.35 that the ions add to the mean permittivity, 0.95 comes from the vibration at 496 cm⁻¹ (kinetic energy 82% O and 13% Ge), 0.82 from that at 434 cm⁻¹ (74% O and 23% Ge) and 0.76 from that at 564 cm⁻¹ (84% O and 16% Pd). The lowest vibration that adds 0.1 or more is at 188 cm⁻¹ (69% Ge, 21% Pd and 10% O), and adds 0.33. The polar vibrations' mean frequency, weighted by what each adds and taken over inverse squares, is 393 cm⁻¹. That leaves out those under 188 cm⁻¹, which together add only 0.02.", "The lowest optical vibration's kinetic energy is 78% Pd and 22% O, and the highest one's 85% O and 14% Pd.", "The structure's symmetry forbids piezoelectricity."]}, "run_times": {"this_property": ["r²SCAN+rVV10 finite-difference Γ-point phonons with their ground state (9 atoms, 162 k-points): 46 s on 16 vCPUs (Intel Xeon).", "r²SCAN DFPT permittivity and Born charges with their ground state (9 atoms, 162 k-points, further k-points of its own for the field's response): 18 s on 16 vCPUs (AMD EPYC).", "Together these used 17 vCPU-minutes."]}}